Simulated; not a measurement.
{"formula": "K4BaGe3O9", "space_group": "C2", "property": "orbital make-up of the electronic states", "method": {"name": "r²SCAN, with Löwdin's projections of the states", "program": "our DFT code", "known_error": "In our tests on 61 crystals, our DFT code and VASP agreed within 0.05 eV on a centre and 1 point on a share nine times in ten, but another choice of orbitals often changes a share by 10 to 60% of itself, and typically moves a centre by 0.1 eV, or by 0.3 for an early metal's d and 0.7 for a metal's p."}, "notes": ["Our DFT code projects the states on free atoms' orbitals, made orthogonal by Löwdin's method, and our own script averages over energy, so counts and shares are approximate.", "A shell's centre is the mean energy of the middle 80% of its filled states, over all its element's atoms, and its marks are the means around their 10% and 90% points. Its count includes its share of the bonds, so a formally empty shell has one too.", "What a shell has below the lowest energy that is counted, as in the 2s bands of N, O and F, is left out, so its count can be short.", "Energies are from the valence-band top, and states are counted down to −12 eV, or −17 for K 3p, Ba 5p and Ge 4s. A shell may have gaps between its marks, so its centre is a mean and needn't be a level. Weight in a distant band can pull a mark far out, and the centre too.", "The shares of the highest filled and the lowest empty state are means over any states that are degenerate with them. Those within 0.3 eV can differ, since a flatter band nearby can outweigh that state.", "The empty d shell of Ba is projected on for the shares, and not for the counts.", "The d shell of Ba is wide enough to take in part of the neighbours' states, so its weight in the filled states can be too high.", "These states are calculated without spin–orbit coupling, which would split Ba 5p.", "The remaining notes are on the crystal's structure and ground state.", "The gap in r²SCAN is typically 20 to 30% too narrow, by our tests."], "caution": "Some of these results are doubtful; see the notes after them.", "values": {"filled_shells": {"K 3p": {"electrons_per_atom": 6.0, "centre_eV": -11.69, "lower_mark_eV": -12.1, "upper_mark_eV": -11.3}, "Ba 5p": {"electrons_per_atom": 5.9, "centre_eV": -9.9, "lower_mark_eV": -10.0, "upper_mark_eV": -8.5}, "Ge 4s": {"electrons_per_atom": 0.6, "centre_eV": -6.57, "lower_mark_eV": -10.9, "upper_mark_eV": -3.8}, "Ge 4p": {"electrons_per_atom": 1.0, "centre_eV": -3.35, "lower_mark_eV": -6.3, "upper_mark_eV": -1.3}, "O 2p": {"electrons_per_atom": 5.1, "centre_eV": -1.54, "lower_mark_eV": -4.8, "upper_mark_eV": -0.2}}, "shares_within_0.3_eV_of_the_valence_band_top_percent": {"O 2p": 95, "Ba 5d": 1, "Ge 4p": 1, "the rest": 3}, "shares_within_0.3_eV_of_the_conduction_band_bottom_percent": {"O 2p": 11, "Ge 4s": 10, "Ba 5d": 1, "the rest": 78}, "shares_of_the_highest_filled_state_percent": {"O 2p": 97, "the rest": 3}, "shares_of_the_lowest_empty_state_percent": {"Ge 4s": 9, "O 2p": 9, "the rest": 82}}, "structure": {"cell": {"a": 8.369, "b": 12.365, "c": 11.375, "beta": 90.69}, "sites": [["K", "2a", 0, 0, 0], ["K", "2a", 0, 0.4043, 0], ["K", "2b", 0, 0.4289, 0.5], ["K", "2b", 0, 0.9412, 0.5], ["K", "4c", 0.0535, 0.6289, 0.7549], ["K", "4c", 0.2256, 0.9272, 0.7504], ["Ba", "4c", 0.0087, 0.1853, 0.2741], ["Ge", "4c", 0.1976, 0.7065, 0.024], ["Ge", "4c", 0.1949, 0.6983, 0.4671], ["Ge", "4c", 0.2219, 0.8836, 0.2409], ["O", "2a", 0, 0.6511, 0], ["O", "2b", 0, 0.6463, 0.5], ["O", "4c", 0.0732, 0.4028, 0.7478], ["O", "4c", 0.1002, 0.993, 0.2608], ["O", "4c", 0.1536, 0.7791, 0.3377], ["O", "4c", 0.173, 0.8352, 0.0957], ["O", "4c", 0.2003, 0.0865, 0.5773], ["O", "4c", 0.2127, 0.1137, 0.8837], ["O", "4c", 0.2165, 0.2376, 0.1091], ["O", "4c", 0.2309, 0.2785, 0.4212]], "relaxed_in": "r²SCAN", "starting_structure": "a measured one from the Crystallography Open Database"}, "ground_state": {"method": "r²SCAN", "program": "our DFT code", "energy_above_hull_meV_per_atom": 5, "magnetic_order": "none"}, "notes_on_the_results": {"notes": ["The highest energy at which K 3p holds most of the states is −11.24 eV, and the next band begins 1.20 eV above that. The highest energy at which Ba 5p holds most of the states is −9.74 eV, and the next band begins 1.75 eV above that.", "The rest of the states lies in shells that aren't named, such as most elements' outer s, or in no orbital, as between the atoms. At the conduction-band bottom it is so large that the named shells are a poor description. Most metals' empty p shells aren't projected on, so their neighbours' counts and shares take in part of that weight."]}, "run_times": {"this_property": ["Our DFT code, r²SCAN single point with density of states, 2 runs (34 atoms, 48 k-points, 320-point k-mesh for the density of states): 3.0 to 3.2 min each on 16 vCPUs (AMD EPYC).", "Of these, the runs added for the analysis of the shells (methods run: r²SCAN) used 47 vCPU-minutes.", "Of these, the runs added for the analysis of the band edges (methods run: r²SCAN) used 51 vCPU-minutes.", "A calculation may also rest on runs that weren't added for it."]}}